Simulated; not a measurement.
{"material": "perovskite SrTiO₃ with 1 Ge for Ti in 8 formula units, stress-free", "wanted": "its permittivity, soft modes and gap, as a capacitor's dielectric", "series": ["perovskite SrTiO₃ with 1 M for Ti in 8 formula units, stress-free: M changes", "perovskite SrTiO₃ with n times 1 Ge for Ti, in the lowest arrangement found, stress-free: the share changes", "perovskite SrTiO₃ with n times 1 Ge for Ti, with its cations in a quasi-random order, stress-free: the share changes", "perovskite ATiO₃ with 1 Ge for Ti in 8 formula units, stress-free: A changes", "perovskite SrMO₃ with 1 Ge for M in 8 formula units, stress-free: M changes"], "method": "Plane-wave PAW DFT in VASP 6.6.1 (a patched build, r10), at 0 K and without spin, in a neutral periodic cell, Sr₈Ti₇GeO₂₄. It has a cutoff of 600 eV, mostly the GW potentials, a correction for Pulay stress, and 8 k-points, moved a quarter of a step off Γ. The learned potential PET-MAD searched for distortions from 34 shaken starts, and PBEsol relaxed its lowest minimum. Each functional relaxed the atoms and the lattice itself, and went on downhill wherever a vibration at Γ was unstable, alone or with a strain, whose stiffness was taken from the learned potential. So only distortions with this cell's period were tried. Force constants are by central differences: along all 117 directions in PBEsol, and along the soft and polar ones (17 in r²SCAN+rVV10 and 25 in the LDA) in the others, with PBEsol's between the rest. Optical permittivities and Born charges are by perturbation theory, which VASP doesn't have for meta-GGAs. So each permittivity that is labelled r²SCAN+rVV10 has that functional's structure and forces, but PBEsol's optical part and Born charges on that structure. For fields of 1 MV/cm, the atoms are relaxed at fixed strain under the field's forces on their zero-field Born charges, with the symmetry that the field leaves. Gaps are on a finer mesh through Γ. A hybrid's is for the r²SCAN+rVV10 structure, as PBEsol's gap there plus the hybrid's change from it on a coarse mesh. The dielectric-dependent hybrid is PBE0 with its share of exact exchange set to 1 over PBEsol's mean optical permittivity there. In r²SCAN+rVV10 the force on an atom of Ge has a numerical ripple as it crosses the real-space grid. That was measured by sliding the whole crystal rigidly, at one k-point, and taken off the force constants, though some of it remains in the structure and in the values in a field. ", "definitions": "Permittivities are relative and at fixed strain, for one domain with classical ions at 0 K, and have no part from moving walls, hopping defects or carriers. a, b and c are the conventional axes of the ideal perovskite structure, as this cell deforms them. Where it shears them, values along a, b and c are along the three perpendicular directions that lie nearest to them. A mean is a third of the trace. A numerical range is for every force constant being 0.1 eV/Å² stiffer or softer, and a permittivity is given as over a value where a direction that carries a dipole is too flat to resolve. The permittivity between two fields is the change in electric displacement over the change in field, each applied to the relaxed cell. An axis's soft mode is the lowest transverse vibration that gives at least a tenth of the ions' permittivity along it, or else the one that gives most. Where several give about a tenth, a slight change in the forces can change which that is. A negative frequency is an imaginary one. A polar distortion is one that allows a polarisation which the ions on their ideal sites wouldn't, and may be only a dopant's off-centring. Shifts are from the nearest ideal sites, less the anions' mean shift. Their polarisation has no part from the electrons, and includes that of the atoms that move around a dopant or vacancy, which isn't ferroelectricity. Space groups hold within 0.012 Å, and coordinations are Hoppe's effective ones. A cell's framework is the bonds of the cations on Ti's sites, up to 1.3 times each one's mean length. The cell counts as its phase while it keeps most of the ideal framework's bonds, gains few others, and keeps roughly its shape, so it may be tilted, distorted, or rebuilt around a dopant.", "known_errors": ["Against measurements, where the first method is judged by marks that were set beforehand. In these checks alone, a cell with any polar distortion counts as having a 1/ε of 0, since none of the measured crystals is ferroelectric.", "1/ε of titanates and KTaO₃ at room temperature, in r²SCAN+rVV10, PBEsol and the LDA: 5 values are off by a mean 46%, 61% and 32%, or with signs −43%, −61% and −12% (mark 20%). That misses. Scored again afterwards, with each polar cell's own permittivity: 5 values are off by a mean 36%, 42% and 32%, or with signs −33%, −41% and −12%.", "1/ε of rutile, titanates and BaZrO₃ under 50 K, in r²SCAN+rVV10, PBEsol and the LDA: 6 values are off by a mean 32%, 49% and 31%, or with signs −27%, −49% and −2.7% (mark 20%). That misses.", "1/ε between undoped oxides or their axes, in r²SCAN+rVV10, PBEsol and the LDA: 20 changes are off by 23%, 24% and 26% of their mean size (mark 50%); the sign is right in 20, 20 and 20 of 20 (mark 80%). That passes. Scored again afterwards, with each polar cell's own permittivity: 20 changes are off by 24%, 26% and 26% of their mean size; the sign is right in 20, 19 and 20 of 20.", "1/ε with doping or alloying, in rutile, perovskites and MgO, where Al in rutile has only a sign, in r²SCAN+rVV10, PBEsol and the LDA: 7 changes are off by 132%, 122% and 136% of their mean size (mark 50%); the sign is right in 8, 5 and 7 of 10 (mark 80%). That misses. Scored again afterwards, with each polar cell's own permittivity: 7 changes are off by 62%, 72% and 63% of their mean size; the sign is right in 8, 6 and 7 of 10.", "Whether a crystal, alloy or strained film is ferroelectric when cold, in r²SCAN+rVV10, PBEsol and the LDA: it's right in 17, 15 and 17 of 19 (mark 80%). That passes.", "SrTiO₃'s permittivity between ±1 MV/cm at room temperature, from a fit that is probably extrapolated, and which of two directions in rutile a field lowers more, in r²SCAN+rVV10, PBEsol and the LDA: 1 value is off by 39%, 54% and 17%, or with signs 39%, 54% and 17% (mark 30%); the sign is right in 1, 1 and 1 of 1 (mark 100%). That misses.", "Undoped oxides' soft modes at room temperature, in r²SCAN+rVV10, PBEsol and the LDA: 11 values are off by a mean 17%, 27% and 15%, or with signs −14%, −27% and −9% (mark 15%). That misses.", "Undoped oxides' lattice constants at room temperature, in r²SCAN+rVV10, PBEsol and the LDA: 12 values are off by a mean 0.2%, 0.3% and 1.2%, or with signs −0.2%, −0.3% and −1.2% (mark 0.5%). That passes.", "Undoped oxides' optical permittivity, which for the first method is PBEsol's on its structure, in r²SCAN+rVV10, PBEsol and the LDA: 7 values are off by a mean 15%, 16% and 15%, or with signs 15%, 16% and 15% (mark 10%). That misses.", "Undoped oxides' gaps, mostly optical ones, in HSE06, the dielectric-dependent hybrid, r²SCAN+rVV10, PBEsol and the LDA: 18 values are off by a mean 8%, 6%, 29%, 42% and 40%, or with signs −2.6%, 3.0%, −29%, −42% and −40% (mark 10%); 11 changes are off by 38%, 20%, 38%, 48% and 43% of their mean size (mark 50%); the sign is right in 10, 11, 10, 9 and 10 of 11 (mark 80%). That passes.", "Undoped SrTiO₃ is slightly ferroelectric here in r²SCAN+rVV10 and PBEsol, but not in the LDA, so a change that undoes this can raise its permittivity. The real crystal isn't polar even when cold, because of its ions' quantum motion, which is left out here.", "A ferroelectric cell's permittivity is that of one frozen domain. So a dopant or strain that makes it more polar can lower it here, and yet raise it at room temperature, by bringing the Curie point nearer. No such permittivity has a check against measurements.", "A finer k-mesh moved a soft mode's force constant by up to 0.1 eV/Å² in rutile, anatase and SrTiO₃, which is about 3% of a permittivity of 100, and 30% of one of 1,000. Equivalent axes can differ by as much. Four cases were repeated whole on finer meshes, which moved their gaps by under 1%.", "In the first 63 repeats in Quantum ESPRESSO, with other potentials, PBEsol's 1/ε differed by a median 3%. Soft crystals differed more: KTaO₃'s permittivity was about 330 here and 2,500 there, and BaO's 109 and 75.", "A doped cell is one arrangement, and not an average over them. So the arrangement, and the cell's shape, can decide the sign of a change, and of a trend with the share.", "The learned potential slightly favours polar forms. Of the first 135 cells that were searched again from another seed, two ended lower, by 1 and 4 meV per formula unit. "], "doubts": ["Some of these results are doubtful; see the notes after them."], "static_permittivity_along_a_b_c": {"r²SCAN+rVV10": [500, 500, 500], "PBEsol": [1260, 1260, 1260], "LDA": [251, 251, 251]}, "mean_static_permittivity": {"r²SCAN+rVV10": 500, "PBEsol": 1260, "LDA": 251}, "principal_static_permittivities": {"r²SCAN+rVV10": [483, 483, 540], "PBEsol": [1000, 1000, 1780], "LDA": [225, 225, 303]}, "optical_permittivity_along_a_b_c": {"PBEsol on the r²SCAN+rVV10 structure": [6.03, 6.03, 6.03], "PBEsol": [6.02, 6.02, 6.02], "LDA": [6.03, 6.03, 6.03]}, "along c (the most polarisable axis in PBEsol)": {"static_permittivity's_numerical_range": {"r²SCAN+rVV10": [413, 640], "PBEsol": [730, 4390], "LDA": [226, 283]}, "permittivity_between_fields_of_±1_MV_per_cm": {"r²SCAN+rVV10": 172, "PBEsol": 198, "LDA": 153}, "polarisation_gained_in_each_field_uC_per_cm2": {"r²SCAN+rVV10": [15.18, 15.18], "PBEsol": [19.96, 14.9], "LDA": [13.44, 13.44]}, "energy_stored_in_each_field_J_per_cm3": {"r²SCAN+rVV10": [5.2, 5.2], "PBEsol": [4.74, 4.92], "LDA": [5.48, 5.48]}}, "soft_mode_along_a_b_c_per_cm": {"r²SCAN+rVV10": [62, 62, 62], "PBEsol": [19, 19, 19], "LDA": [79, 79, 79]}, "its_share_of_the_ions'_permittivity": {"r²SCAN+rVV10": [0.35, 0.35, 0.35], "PBEsol": [0.14, 0.14, 0.14], "LDA": [0.38, 0.38, 0.38]}, "the_cell's_lowest_and_highest_optical_vibration_per_cm": {"PBEsol": [19, 823]}, "gap_eV": {"r²SCAN+rVV10": 2.36, "PBEsol": 2.02, "LDA": 2.03, "HSE06": 3.49, "dielectric-dependent hybrid": 3.46}, "dielectric-dependent_hybrid's_share_of_exact_exchange": 0.166, "space_group": {"r²SCAN+rVV10": "R-3", "PBEsol": "R3, with a polar distortion", "LDA": "R-3"}, "a_b_c_A": {"r²SCAN+rVV10": [3.884, 3.884, 3.884], "PBEsol": [3.879, 3.879, 3.879], "LDA": [3.843, 3.843, 3.843]}, "angles_deg": {"r²SCAN+rVV10": [90.0, 90.0, 90.0], "PBEsol": [89.9, 90.1, 89.9], "LDA": [89.9, 90.1, 89.9]}, "volume_per_formula_unit_A3": {"r²SCAN+rVV10": 58.58, "PBEsol": 58.36, "LDA": 56.77}, "mean_polar_shift_of_Ti_along_a_b_c_A": {"r²SCAN+rVV10": [0.0, 0.0, 0.0], "PBEsol": [-0.011, 0.011, -0.011], "LDA": [0.0, 0.0, 0.0]}, "polarisation_of_the_ions'_shifts_by_formal_charges_uC_per_cm2": {"r²SCAN+rVV10": 0.0, "PBEsol": 2.7, "LDA": 0.0}, "mean_angle_at_the_anions_that_join_octahedra_deg": {"r²SCAN+rVV10": 175.1, "PBEsol": 172.4, "LDA": 171.5}, "what_explains_them_in_r²SCAN+rVV10": {"by_element": {"Sr": {"mean_bond_A": 2.739, "shortest_bond_A": 2.652, "coordination": 11.8, "largest_shift_A": 0.02, "mean_PBEsol_born_charge_along_a_b_c_e": [2.55, 2.55, 2.55]}, "Ti": {"mean_bond_A": 1.948, "shortest_bond_A": 1.94, "coordination": 6.0, "largest_shift_A": 0.0, "mean_PBEsol_born_charge_along_a_b_c_e": [7.12, 7.12, 7.12]}, "Ge": {"mean_bond_A": 1.909, "shortest_bond_A": 1.909, "coordination": 6.0, "largest_shift_A": 0.0, "mean_PBEsol_born_charge_along_a_b_c_e": [5.33, 5.33, 5.33]}, "O": {"largest_shift_A": 0.11, "mean_PBEsol_born_charge_along_a_b_c_e": [-3.15, -3.15, -3.15]}}, "framework's_bonds": {"ideal": 48, "lost": 0, "new": 0}, "valence_edge": {"over_the_mean_potential_at_the_oxygen_cores_eV": 122.23, "elements'_shares": {"O": 0.98}}, "conduction_edge": {"over_the_mean_potential_at_the_oxygen_cores_eV": 124.59, "elements'_shares": {"Ti": 0.95}}}, "changes": {"from": "perovskite SrTiO₃, stress-free", "1000 over the mean static permittivity": {"r²SCAN+rVV10": 0.5, "PBEsol": -2.3, "LDA": 2.5, "methods_agree_on_the_sign": "no"}, "the permittivity between fields of ±1 MV/cm along the most polarisable axis": {"r²SCAN+rVV10": -67.0, "PBEsol": -69.0, "LDA": -42.0, "methods_agree_on_the_sign": "yes"}, "the gap, in eV": {"r²SCAN+rVV10": -0.02, "PBEsol": -0.1, "LDA": 0.05, "HSE06": 0.0, "dielectric-dependent hybrid": 0.04, "methods_agree_on_the_sign": "no"}}, "r²SCAN+rVV10_structure": {"cell_A": [[7.767, 0.002, -0.002], [0.002, 7.767, 0.002], [-0.002, 0.002, 7.767]], "fractional_positions": {"Sr": "0.0015 0.0010 0.9989; 0.0011 0.0015 0.5010; 0.0010 0.4989 0.9985; 0.0007 0.4993 0.5007; 0.4993 0.0007 0.9993; 0.4990 0.0011 0.5015; 0.4989 0.4985 0.9990; 0.4985 0.4990 0.5011", "Ti": "0.2500 0.2500 0.2500; 0.2500 0.7500 0.2500; 0.2500 0.7500 0.7500; 0.7500 0.2500 0.2500; 0.7500 0.2500 0.7500; 0.7500 0.7500 0.2500; 0.7500 0.7500 0.7500", "Ge": "0.2500 0.2500 0.7500", "O": "0.2451 0.2452 0.9957; 0.0004 0.2599 0.2548; 0.2401 0.0005 0.2547; 0.2549 0.2548 0.5043; 0.0043 0.2451 0.7452; 0.2548 0.0043 0.7451; 0.2599 0.7548 0.9996; 0.0003 0.7399 0.2401; 0.2599 0.4995 0.2453; 0.2401 0.7452 0.5004; 0.0005 0.7547 0.7599; 0.2452 0.4957 0.7549; 0.7547 0.2599 0.9995; 0.4996 0.2401 0.2452; 0.7599 0.0003 0.2399; 0.7453 0.2401 0.5005; 0.4957 0.2549 0.7548; 0.7452 0.0004 0.7599; 0.7399 0.7401 0.9997; 0.4997 0.7601 0.2599; 0.7401 0.4997 0.2601; 0.7601 0.7599 0.5003; 0.4995 0.7453 0.7401; 0.7548 0.4996 0.7401"}}, "notes_on_the_results": {"doubts": ["In r²SCAN+rVV10 and PBEsol a vibration that carries a dipole is so soft that the static permittivity along c (the most polarisable axis in PBEsol) is uncertain by more than 20%.", "The functionals differ more than twofold on the static permittivity along c (the most polarisable axis in PBEsol).", "The cell has a polar distortion in PBEsol but not in r²SCAN+rVV10 and the LDA, so their static permittivities lie on opposite sides of a polar instability.", "In PBEsol a field of 1 MV/cm seems to switch the cell to another polarisation or form, which may even lie slightly lower, so the permittivity between the fields includes that jump, and may not be reversible.", "In PBEsol the cell is polar, so its permittivity may be a frozen ferroelectric's, and far from that at room temperature.", "In r²SCAN+rVV10, PBEsol and the LDA a vibration is so flat that the space group, and the directions of any tilts or polarisation, aren't settled."]}, "run_times": ["a search with the learned potential PET-MAD (40 atoms): 241 s on 16 vCPUs (AMD EPYC).", "PBEsol relaxation in VASP, 2 runs (40 atoms): 392 to 412 s each on 32 vCPUs (AMD EPYC).", "PBEsol forces on displaced atoms in VASP, 5 runs (40 atoms): 974 to 1,802 s each on 32 vCPUs (AMD EPYC, Intel Xeon).", "r²SCAN+rVV10 relaxation in VASP, 2 runs (40 atoms): 1,238 to 1,682 s each on 32 vCPUs (AMD EPYC).", "PBEsol permittivity and Born charges by perturbation theory in VASP, 2 runs (40 atoms): 2,498 to 2,529 s each on 32 vCPUs (Intel Xeon).", "r²SCAN+rVV10 forces on displaced atoms in VASP, 2 runs (40 atoms): 939 to 1,018 s each on 32 vCPUs (AMD EPYC, Intel Xeon).", "r²SCAN+rVV10 forces on a crystal that slides across the grid in VASP (40 atoms): 603 s on 16 vCPUs (AMD EPYC).", "r²SCAN+rVV10 relaxation under constant forces in VASP, 3 runs (40 atoms): 988 to 1,880 s each on 32 vCPUs (AMD EPYC, Intel Xeon).", "r²SCAN+rVV10 levels on a fine mesh in VASP (40 atoms): 712 s on 32 vCPUs (Intel Xeon).", "PBEsol relaxation under constant forces in VASP, 3 runs (40 atoms): 315 to 1,208 s each on 32 vCPUs (AMD EPYC, Intel Xeon).", "PBEsol levels on a fine mesh in VASP, 2 runs (40 atoms): 348 to 530 s each on 32 vCPUs (AMD EPYC, Intel Xeon).", "LDA relaxation in VASP (40 atoms): 619 s on 32 vCPUs (AMD EPYC).", "LDA forces on displaced atoms in VASP, 2 runs (40 atoms): 660 to 1,070 s each on 32 vCPUs (AMD EPYC).", "LDA permittivity and Born charges by perturbation theory in VASP (40 atoms): 4,496 s on 32 vCPUs (AMD EPYC).", "LDA relaxation under constant forces in VASP (40 atoms): 866 s on 32 vCPUs (AMD EPYC).", "LDA levels on a fine mesh in VASP (40 atoms): 637 s on 32 vCPUs (AMD EPYC).", "HSE06 single point in VASP (40 atoms): 828 s on 32 vCPUs (Intel Xeon).", "dielectric-dependent hybrid single point in VASP (40 atoms): 1,092 s on 32 vCPUs (AMD EPYC)."]}